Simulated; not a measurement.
{"material": "amorphous Sb₄₇Se₅₃", "nominal_atomic_percent": {"Sb": 47.0, "Se": 53.0}, "how_its_cells_were_made": "A learned potential (a NEP) cooled 6 melts of about 100 atoms (starting temperature 1200 K) at 0.7 K/ps, under 0.3 GPa, and another, PET-MAD, annealed them. VASP, in r²SCAN+rVV10 without spin, then relaxed each glass's atoms and volume at 0 K. The melts were cooled under a load, which was chosen to bring six trial glasses near their measured densities. So fast a quench leaves more disorder than a real glass has, and the composition may really crystallise or unmix.", "remarks": ["Some of these results are doubtful; see the notes after them."], "cell": "Number 5 of 5. One cell's values scatter about the glass's.", "atoms_in_the_cell": {"Sb": 48, "Se": 54}, "structure": {"method": "A learned potential's quench, last relaxed in r²SCAN+rVV10 by our DFT code.", "cubic_cell_side_angstrom": 14.614, "positions_angstrom": {"Sb": [[9.0, 10.53, 10.14], [12.12, 14.22, 13.52], [4.18, 2.18, 6.71], [11.06, 4.38, 9.8], [5.43, 14.28, 13.72], [6.09, 13.19, 7.64], [12.05, 12.14, 11.46], [2.94, 9.37, 3.79], [2.4, 3.44, 0.66], [11.58, 1.77, 1.56], [3.28, 11.86, 12.71], [8.78, 10.39, 2.66], [5.74, 5.02, 9.93], [3.36, 6.81, 2.27], [3.03, 13.34, 8.85], [2.41, 4.55, 7.63], [9.0, 1.9, 0.28], [6.84, 8.84, 4.21], [11.46, 5.69, 0.3], [12.72, 12.82, 3.11], [6.99, 11.1, 0.43], [12.26, 12.15, 7.29], [11.65, 7.98, 6.59], [1.69, 0.77, 7.27], [0.38, 10.0, 0.24], [10.57, 3.13, 3.87], [7.89, 13.71, 11.95], [0.53, 12.41, 9.93], [8.71, 6.18, 12.48], [5.83, 9.54, 7.93], [3.31, 2.93, 3.97], [2.15, 8.25, 11.97], [14.17, 4.75, 7.16], [5.18, 12.96, 3.72], [14.32, 8.28, 9.48], [11.81, 1.82, 6.18], [1.93, 13.54, 1.75], [14.44, 5.13, 12.63], [14.46, 5.18, 3.3], [7.24, 4.68, 3.32], [8.62, 2.47, 8.03], [10.31, 10.17, 12.73], [8.78, 12.32, 6.54], [5.93, 8.5, 11.92], [4.94, 2.24, 10.64], [7.78, 6.26, 6.95], [14.31, 0.94, 12.07], [12.18, 8.83, 2.29]], "Se": [[13.1, 14.09, 5.62], [8.88, 4.52, 0.25], [10.8, 1.83, 9.33], [11.36, 6.57, 12.41], [10.09, 7.71, 1.23], [9.17, 12.23, 13.92], [6.68, 11.49, 10.98], [11.77, 8.63, 9.15], [10.09, 1.09, 12.65], [5.96, 0.35, 5.77], [2.9, 10.33, 10.54], [10.36, 4.76, 7.21], [2.15, 3.94, 12.69], [0.08, 3.18, 5.08], [6.54, 14.03, 1.48], [13.8, 7.29, 1.0], [11.86, 5.37, 3.54], [14.16, 7.27, 6.21], [14.47, 3.58, 1.21], [5.76, 2.24, 13.13], [6.96, 0.84, 9.63], [13.74, 0.06, 9.63], [5.98, 6.94, 2.26], [3.23, 14.18, 11.32], [12.46, 10.96, 0.7], [8.74, 4.05, 10.98], [8.2, 9.73, 6.73], [5.61, 5.85, 12.39], [5.58, 2.76, 2.67], [9.34, 0.85, 6.1], [10.6, 14.18, 2.56], [14.21, 8.97, 12.03], [14.36, 5.72, 10.07], [12.84, 3.09, 12.27], [2.56, 0.9, 0.11], [8.76, 7.07, 4.63], [0.73, 10.39, 2.88], [2.89, 14.33, 4.02], [11.83, 10.36, 5.41], [4.48, 10.73, 2.23], [0.04, 11.24, 7.62], [6.67, 4.21, 5.82], [8.16, 12.56, 4.02], [3.24, 5.82, 9.7], [4.74, 11.26, 6.26], [3.08, 9.07, 14.2], [7.9, 7.85, 10.31], [10.1, 13.09, 10.04], [5.26, 7.41, 6.65], [7.39, 8.65, 14.04], [1.23, 2.65, 9.01], [0.86, 12.33, 13.57], [3.15, 5.54, 4.53], [14.21, 0.01, 2.06]]}}, "density": {"method": "The volume that VASP's r²SCAN+rVV10 gave after the learned potential's quench.", "known_error": "It was about 4% under the measured density in 32 chalcogenide glasses and films.", "g_per_cm3": 5.38}, "thermal_conductivity": {"method": "Calculated by the harmonic theory of Allen and Feldman, in r²SCAN+rVV10 without spin, by our plane-wave PAW DFT code. That relaxed the cell's atoms again at its volume, to 0.003 eV/Å, and found its force constants by perturbation theory, at 300 eV and Γ. They were interpolated to 4×4×4 wavevectors, with the long-ranged forces of the Born charges. A mode's diffusivity sums its couplings to the others by the heat flux, and we gave that sum's delta function a Gaussian's standard deviation of 0.31 meV, which is four spacings of the lower half of the modes. The modes have Bose–Einstein statistics, and the structure is frozen at every temperature. Anharmonicity, the long free paths of sound waves, any electrons' heat and a film's interfaces are left out.", "known_error": "It usually reads low, and it failed its check on changes. For about 35 chalcogenide glasses and films at room temperature, it gave a median of about 0.75 of the measured value, and 0.6 to 1.15 for eight in ten. Most bulk selenides read about 0.7, as did Ge₂Sb₂Te₅, the best-measured film, while one laboratory's films and two Te-rich glasses mostly read high. It followed the changes among bulk Ge–Ga–Se glasses, but among like tellurides it did worse than assuming none. Other temperatures are unchecked, and many such glasses soften or crystallise below 600 K.", "at_300_k_w_per_m_k": 0.184, "along_x_y_and_z_at_300_k_w_per_m_k": [0.167, 0.201, 0.184], "by_temperature_w_per_m_k": {"100 K": 0.165, "150 K": 0.176, "200 K": 0.18, "250 K": 0.183, "300 K": 0.184, "400 K": 0.185, "500 K": 0.186, "600 K": 0.186}}, "dielectric_response": {"method": "Perturbation theory in r²SCAN+rVV10 by our DFT code, on one shifted k-point, with the ions' part from the harmonic modes at Γ. One soft mode can dominate that part in a cell.", "known_error": "These weren't checked against measurements, and defect levels in a quenched cell's gap can inflate them. In 99 chalcogenide cells the electronic constant was a median 6% above that of a method in VASP, and the static one 9%. In this cell, the program warned that the k-points may be too few for this response.", "electronic_dielectric_constant": 13.8, "static_dielectric_constant": 33.8, "mean_born_charges_e": {"Sb": 2.59, "Se": -2.3}}, "notes_on_the_results": {"remarks": ["1 of the 6 melts ended with crystallites or stacked layers, and is left out."]}, "run_times": ["r²SCAN+rVV10 relaxation, perturbation theory with a field and Allen–Feldman sums in our DFT code (102 atoms): 1,069 s on 16 vCPUs (AMD EPYC)."]}